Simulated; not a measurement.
{"material": "amorphous B₅₀Y₃₂Al₁₈ oxynitride with 20% N", "nominal_atomic_percent": {"Al": 7.62, "B": 21.15, "N": 11.54, "O": 46.15, "Y": 13.54}, "how_its_cells_were_made": "The learned potential PET-MAD-S 1.6 cooled 6 melts of about 104 atoms (starting temperature 3600 to 3700 K) at 99 to 100 K/ps, with its pressure corrected to DFT's, to 45% of their starting temperature, and then to 300 K in a few ps. VASP, in r²SCAN+rVV10 without spin, then relaxed each glass's atoms and volume at 0 K. Springs kept the hot anions from pairing. So fast a quench leaves more disorder than a real glass has, and the composition may really crystallise or unmix.", "cell": "Number 4 of 6. One cell's values scatter about the glass's.", "atoms_in_the_cell": {"Al": 8, "B": 22, "N": 12, "O": 48, "Y": 14}, "structure": {"method": "A learned potential's quench, last relaxed in r²SCAN+rVV10 by our DFT code.", "cubic_cell_side_angstrom": 10.6, "positions_angstrom": {"Al": [[1.57, 1.98, 9.25], [6.27, 8.36, 0.38], [0.59, 8.18, 6.45], [9.26, 5.97, 2.29], [4.18, 3.21, 6.03], [0.51, 0.9, 1.38], [9.51, 4.58, 6.26], [4.75, 2.0, 9.07]], "B": [[7.25, 6.46, 9.36], [0.54, 4.63, 1.02], [9.11, 7.18, 5.05], [7.34, 8.95, 3.31], [10.22, 3.97, 9.12], [8.06, 0.75, 3.5], [2.68, 5.92, 0.15], [3.7, 7.8, 1.25], [1.01, 5.86, 4.81], [0.85, 0.22, 7.06], [5.42, 8.03, 4.57], [6.37, 9.77, 5.71], [1.93, 7.74, 3.3], [5.62, 10.46, 7.91], [6.54, 8.36, 8.09], [9.87, 9.16, 8.32], [8.73, 7.16, 7.46], [4.97, 2.92, 3.36], [6.57, 3.99, 9.97], [9.85, 2.32, 7.53], [1.5, 8.79, 1.11], [2.09, 5.13, 2.69]], "N": [[8.33, 9.98, 3.05], [10.39, 4.44, 10.46], [6.4, 9.45, 7.13], [9.96, 7.77, 7.91], [7.46, 7.28, 8.08], [10.45, 2.58, 8.83], [2.45, 8.16, 1.99], [1.93, 5.17, 1.18], [3.83, 6.72, 0.36], [6.71, 5.19, 9.29], [1.81, 6.26, 3.62], [6.66, 8.81, 4.59]], "O": [[7.54, 7.19, 10.51], [10.32, 2.91, 6.39], [7.85, 4.95, 2.14], [9.77, 8.34, 5.25], [0.17, 4.79, 4.89], [1.63, 0.69, 8.03], [3.09, 2.85, 9.13], [1.5, 8.55, 10.35], [6.22, 0.92, 8.54], [9.83, 4.88, 8.12], [5.4, 3.17, 4.69], [8.84, 6.42, 6.23], [0.5, 1.43, 3.04], [5.24, 3.54, 10.09], [7.96, 4.07, 5.52], [7.31, 1.63, 2.72], [5.78, 0.38, 5.44], [4.68, 8.81, 1.18], [9.97, 7.13, 1.21], [2.41, 3.91, 3.17], [5.32, 6.68, 4.49], [7.03, 8.16, 2.22], [9.47, 1.07, 0.81], [4.25, 10.49, 7.94], [7.53, 3.03, 10.34], [5.2, 3.94, 2.49], [3.52, 4.76, 6.37], [3.06, 2.02, 5.55], [0.55, 9.71, 1.65], [4.36, 1.78, 2.91], [10.43, 9.9, 7.27], [5.72, 8.56, 9.23], [2.22, 5.86, 9.43], [2.22, 8.7, 6.98], [10.43, 4.55, 2.23], [9.38, 9.68, 9.43], [8.68, 1.62, 7.5], [5.18, 2.89, 7.43], [8.64, 1.13, 4.67], [8.79, 6.61, 3.89], [4.56, 1.19, 0.13], [4.28, 6.98, 7.73], [1.13, 6.57, 5.97], [7.05, 10.05, 0.34], [1.52, 8.65, 4.22], [4.26, 8.71, 4.86], [1.04, 0.45, 5.72], [1.68, 1.68, 0.4]], "Y": [[3.38, 6.86, 5.84], [8.21, 1.02, 9.58], [6.67, 5.06, 3.92], [3.44, 8.45, 8.98], [4.33, 4.98, 8.51], [3.37, 10.48, 5.88], [3.56, 2.97, 1.06], [5.57, 0.31, 1.74], [10.42, 10.15, 4.05], [8.72, 3.07, 1.56], [1.2, 2.7, 4.67], [8.94, 9.09, 1.01], [0.15, 6.61, 9.76], [7.11, 2.12, 6.06]]}}, "density": {"method": "The volume that VASP's r²SCAN+rVV10 gave after the learned potential's quench.", "known_error": "It was 4% from the measured density (root mean square) in 45 oxide glasses and dense films.", "g_per_cm3": 3.67}, "thermal_conductivity": {"method": "Calculated by the harmonic theory of Allen and Feldman, in r²SCAN+rVV10 without spin, by our plane-wave PAW DFT code. That relaxed the cell's atoms again at its volume, to 0.003 eV/Å, and found its force constants by perturbation theory, at 500 eV and Γ. They were interpolated to 4×4×4 wavevectors, with the long-ranged forces of the Born charges. A mode's diffusivity sums its couplings to the others by the heat flux, and we gave that sum's delta function a Gaussian's standard deviation of 1.5 meV, which is four spacings of the lower half of the modes. The modes have Bose–Einstein statistics, and the structure is frozen at every temperature. Anharmonicity, the long free paths of sound waves, any electrons' heat and a film's interfaces are left out.", "known_error": "It usually reads low, and it failed its check on films. For about 55 bulk oxide glasses at room temperature, it gave a median 0.8 of the measured value, and 0.65 to 1.1 for eight in ten. About a quarter of those were measured as diffusivities, which we multiplied by our own heat capacities. For 19 oxide and nitride films the median was 0.8 too, but that range was 0.5 to 1.6, and it predicted the changes between one laboratory's films no better than assuming none. In–Zn and In–Ga–Zn oxides read 0.45 to 0.75, and no oxide of Hf or Zr could be checked. Other temperatures are nearly unchecked, and the cold values can be much lower still, as Si₃N₄'s was at 100 K.", "at_300_k_w_per_m_k": 0.771, "along_x_y_and_z_at_300_k_w_per_m_k": [0.654, 0.782, 0.875], "by_temperature_w_per_m_k": {"100 K": 0.394, "150 K": 0.544, "200 K": 0.646, "250 K": 0.718, "300 K": 0.771, "400 K": 0.84, "500 K": 0.884, "600 K": 0.912}}, "dielectric_response": {"method": "Perturbation theory in r²SCAN+rVV10 by our DFT code, on a shifted 2×2×2 mesh, with the ions' part from the harmonic modes at Γ. One soft mode can dominate that part in a cell.", "known_error": "These weren't themselves checked against measurements. In 356 oxide cells both constants were a median 2% above those of a method in VASP, whose static constant erred by about 25% against measured oxides. That one was 1.6 to 1.8 times too high for five of nine films with much La or Zr, and only 0.4 to 0.6 of the four highest measured constants, those of Nb₂O₅, SrTa₂O₆, LaLuO₃ and a bismuth borate.", "electronic_dielectric_constant": 3.33, "static_dielectric_constant": 9.81, "mean_born_charges_e": {"Al": 2.86, "B": 2.13, "N": -2.12, "O": -2.0, "Y": 3.68}}, "run_times": ["r²SCAN+rVV10 relaxation, perturbation theory with a field and Allen–Feldman sums in our DFT code (104 atoms): 272 s on 16 vCPUs (AMD EPYC)."]}